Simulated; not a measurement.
{"formula": "CuBSeS", "space_group": "I2_12_12_1", "property": "large polarons", "method": {"name": "r²SCAN, by Fröhlich's model and Feynman's solution of it, from the band masses, the Born charges and the vibrations at Γ", "program": "dft", "known_error": "In our tests on six simple semiconductors and halides, the electrons' coupling lay within 20% of the value that follows from measurements in five (listed by Devreese, arXiv:cond-mat/0004497) and was half of it in CuCl (whose measured phonon we took from memory), and holes, edges of d or f bands and compounds of Pb, Bi or Po weren't tested."}, "notes": ["Spin–orbit coupling is left out. Where an edge is made of the levels of Se, other than s levels, it can change that carrier's mass severalfold, and the other values change with the mass.", "Masses are in electron masses, at the polar phonons' energy from each band edge, and α is the Fröhlich coupling. The model leaves out short-range forces, which can trap a carrier whatever its α.", "Here k is in the reciprocal vectors of the cell that is given.", "The remaining notes are on the crystal's structure and ground state.", "r²SCAN puts Cu's and Ag's filled d levels too high, so such a compound's gap is typically 0.6 to 1.1 eV too narrow, and can close."], "structure": {"cell": {"a": 5.032, "b": 5.237, "c": 9.355}, "sites": [["Cu", "4c", 0, 0.25, 0.1079], ["B", "4c", 0, 0.25, 0.6181], ["Se", "4a", 0.2905, 0, 0.25], ["S", "4b", 0.25, 0.5593, 0]], "relaxed_in": "r²SCAN", "starting_structure": "a calculated one from the Open Quantum Materials Database"}, "values": {"electron_frohlich_coupling": null, "electron_polaron_binding_meV": null, "electron_polaron_mass_m_e": null, "hole_frohlich_coupling": 0.232, "hole_polaron_binding_meV": 13, "hole_polaron_mass_m_e": 0.86, "mean_longitudinal_polar_phonon_meV": 56}, "ground_state": {"method": "r²SCAN", "program": "dft", "energy_above_hull_meV_per_atom": 37, "magnetic_order": "none"}, "notes_on_the_results": {"notes": ["ε∞ is 8.35 and ε₀ is 9.56, and 1/ε∞ − 1/ε₀, as a mean over directions, is 0.0152. The longitudinal polar modes that screen most lie between 22 and 80 meV. One mean stands for them only roughly.", "Electrons, at a point near k = (0.23, 0, 1): the conductivity mass is 0.43, and α uses ⟨√m⟩² = 0.43. Summed over the polar modes, α is 0.16, and with a mean phonon of 56 meV the length √(ħ/2mω) is 12.6 Å. The polaron is bound by 9.0 meV, and its mass is 0.45. None of these numbers for the electrons counts as a value, since in r²SCAN another valley at Γ, or a flat stretch of the band, lies within 0.05 eV of their edge, and the model leaves that out.", "Holes, at Γ: the conductivity mass is 0.83, and α uses ⟨√m⟩² = 0.89. Summed over the polar modes, α is 0.23, and with a mean phonon of 56 meV the length √(ħ/2mω) is 8.7 Å. The polaron is bound by 12.9 meV, and its mass is 0.86. By direction and band, the masses run from about 0.35 to 1.9 or more, so one mass stands for them only roughly. Another valley at a point near k = (0, 0.65, 0), 0.09 eV further from the gap, is left out.", "Each band within 0.12 eV of an edge is calculated out to 0.4 Å⁻¹ from it, and interpolated smoothly between the calculated directions. The conductivity mass is from the carriers' mean squared speed in those bands, by Boltzmann's weights. Their kT is set to two fifths of the phonons' energy, so that a parabolic band's current would be carried at that energy.", "For the coupling and the range of masses, a band is taken as a parabola in each direction, which understates α and the polaron's mass where it flattens further out. Where it doesn't reach the phonons' energy, the parabola is fitted where it comes nearest to that, and is rough. In the coupling, a split-off band counts by its Boltzmann factor at 300 K, or is left out if it's over 0.04 eV away and flat in some direction. A polaron's mass is the conductivity mass times the factor that Feynman's whole solution gives for the ellipsoid that best fits its band."]}, "run_times": {"this_property": ["r²SCAN DFPT Γ-point phonons, permittivity and Born charges with their ground state (8 atoms, 128 k-points, further k-points of its own for the field's response): 30 s on 16 vCPUs (AMD EPYC).", "r²SCAN single point with band energies, 9 runs (8 atoms, 75 k-points): from 8 s (bands at 1 k-point) to 33 s (bands at 169 k-points) on 4 vCPUs, summing to 2.0 min.", "Together these used 16 vCPU-minutes."]}}